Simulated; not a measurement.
{"formula": "NH3", "space_group": "P2_13", "property": "phonon spectrum", "method": {"name": "harmonic phonons by finite displacements in r²SCAN+rVV10", "program": "The DFT code for the forces and phonopy 4.13 for the interpolation, with our own scripts for the force constants and sums", "known_error": "In our tests of r²SCAN on insulators without moments, the highest optical frequency at Γ, without any longitudinal shift, was typically 1.3% from the measured one (91 crystals) and the entropy at 298 K 1.2% (62), with nine in ten within about 6 and 4%, but one soft polar mode was 30% too low."}, "notes": ["The force constants are from frozen waves at 6 distinct wavevectors, on a superlattice that is at least 16 Å across.", "The LO–TO splitting is from Born charges and ε∞ found by perturbation theory with r²SCAN.", "The optical frequencies at Γ are without the shift of the longitudinal modes.", "The sums over the modes are given whether or not the crystal survives to each temperature, and leave out anharmonicity and thermal expansion.", "The low modes, which move whole molecules or free atoms against one another, weren't tested against measurement.", "An instability between the calculated wavevectors could be missed, as could a weak one to a uniform strain.", "The Debye temperature is that of a Debye spectrum with the same mean frequency, and can lie far from the usual one, which rests on the sound waves.", "The dispersion's lines are in the reciprocal axes of the conventional cell, and run from Γ up to the wave that doubles the primitive cell. A point with * is interpolated, which is least sure for the lowest branches, and can make a real mode imaginary. At ζ = 0 the longitudinal modes have their shift for that direction.", "The remaining notes are on the crystal's structure and ground state.", "One of its competing phases is an azide, and r²SCAN makes azides too stable beside N₂. So an azide can seem stable though the real one would release energy by giving off N₂.", "In a crystal of molecules, the gap in r²SCAN+rVV10 was typically 35 to 45% narrower than by G₀W₀ in our tests."], "values": {"has_imaginary_modes": false, "highest_frequency_cm-1": 3520, "optical_frequencies_at_gamma_cm-1": [129, 132, 132, 172, 172, 172, 221, 221, 221, 323, 323, 323, 362, 362, 404, 434, 434, 434, 634, 634, 634, 1102, 1102, 1102, 1119, 1638, 1638, 1662, 1662, 1662, 1715, 1715, 1715, 3360, 3370, 3370, 3370, 3484, 3484, 3484, 3487, 3487, 3505, 3505, 3505], "highest_longitudinal_frequency_at_gamma_cm-1": 3520, "frequencies_at_zone_boundary_cm-1": {"M": [88, 88, 109, 109, 144, 144, 166, 166, 187, 187, 198, 198, 314, 314, 315, 315, 399, 399, 421, 421, 527, 527, 653, 653, 1095, 1095, 1142, 1142, 1651, 1651, 1658, 1658, 1682, 1682, 1692, 1692, 3359, 3359, 3384, 3384, 3485, 3485, 3486, 3486, 3495, 3495, 3508, 3508], "X": [90, 90, 95, 95, 131, 131, 169, 169, 192, 192, 211, 211, 286, 286, 345, 345, 391, 391, 439, 439, 544, 544, 658, 658, 1094, 1094, 1132, 1132, 1645, 1645, 1669, 1669, 1674, 1674, 1700, 1700, 3359, 3359, 3381, 3381, 3485, 3485, 3486, 3486, 3494, 3494, 3512, 3512], "R": [109, 109, 109, 109, 114, 114, 114, 114, 210, 210, 210, 210, 350, 350, 350, 350, 401, 401, 401, 401, 565, 565, 565, 565, 1130, 1130, 1130, 1130, 1643, 1643, 1643, 1643, 1703, 1703, 1703, 1703, 3371, 3371, 3371, 3371, 3485, 3485, 3485, 3485, 3504, 3504, 3504, 3504]}, "dispersion_cm-1": {"(ζ, 0, 0)": {"ζ = 0": [0, 0, 0, 129, 132, 132, 172, 172, 173, 221, 221, 221, 323, 323, 323, 362, 362, 404, 434, 434, 508, 634, 634, 638, 1102, 1102, 1119, 1127, 1638, 1638, 1662, 1662, 1664, 1715, 1715, 1715, 3360, 3370, 3370, 3371, 3484, 3484, 3487, 3487, 3488, 3505, 3505, 3520], "ζ = 1/4*": [52, 55, 66, 123, 126, 141, 159, 177, 184, 208, 216, 219, 296, 303, 328, 361, 385, 399, 421, 447, 524, 577, 641, 668, 1090, 1108, 1120, 1133, 1639, 1648, 1655, 1664, 1668, 1702, 1707, 1711, 3359, 3363, 3376, 3378, 3484, 3485, 3487, 3487, 3489, 3500, 3508, 3517], "ζ = 1/2": [90, 90, 95, 95, 131, 131, 169, 169, 192, 192, 211, 211, 286, 286, 345, 345, 391, 391, 439, 439, 544, 544, 658, 658, 1094, 1094, 1132, 1132, 1645, 1645, 1669, 1669, 1674, 1674, 1700, 1700, 3359, 3359, 3381, 3381, 3485, 3485, 3486, 3486, 3494, 3494, 3512, 3512]}, "(ζ, ζ, 0)": {"ζ = 0": [0, 0, 0, 129, 132, 132, 172, 172, 173, 221, 221, 221, 323, 323, 323, 362, 362, 404, 434, 434, 508, 634, 634, 638, 1102, 1102, 1119, 1127, 1638, 1638, 1662, 1662, 1664, 1715, 1715, 1715, 3360, 3370, 3370, 3371, 3484, 3484, 3487, 3487, 3488, 3505, 3505, 3520], "ζ = 1/4": [52, 75, 98, 117, 123, 144, 155, 178, 185, 205, 209, 214, 289, 306, 318, 366, 375, 388, 437, 455, 509, 555, 646, 672, 1089, 1103, 1129, 1137, 1643, 1647, 1656, 1662, 1672, 1693, 1703, 1705, 3359, 3361, 3379, 3381, 3484, 3485, 3486, 3487, 3490, 3499, 3507, 3514], "ζ = 1/2": [88, 88, 109, 109, 144, 144, 166, 166, 187, 187, 198, 198, 314, 314, 315, 315, 399, 399, 421, 421, 527, 527, 653, 653, 1095, 1095, 1142, 1142, 1651, 1651, 1658, 1658, 1682, 1682, 1692, 1692, 3359, 3359, 3384, 3384, 3485, 3485, 3486, 3486, 3495, 3495, 3508, 3508]}, "(ζ, ζ, ζ)": {"ζ = 0": [0, 0, 0, 129, 132, 132, 172, 172, 173, 221, 221, 221, 323, 323, 323, 362, 362, 404, 434, 434, 508, 634, 634, 638, 1102, 1102, 1119, 1127, 1638, 1638, 1662, 1662, 1664, 1715, 1715, 1715, 3360, 3370, 3370, 3371, 3484, 3484, 3487, 3487, 3488, 3505, 3505, 3520], "ζ = 1/4*": [67, 72, 114, 115, 121, 144, 148, 178, 182, 203, 206, 211, 290, 302, 334, 364, 373, 387, 442, 453, 507, 538, 645, 657, 1095, 1105, 1131, 1139, 1641, 1649, 1658, 1659, 1676, 1692, 1694, 1708, 3360, 3361, 3381, 3381, 3484, 3485, 3486, 3487, 3493, 3499, 3508, 3512], "ζ = 1/2": [109, 109, 109, 109, 114, 114, 114, 114, 210, 210, 210, 210, 350, 350, 350, 350, 401, 401, 401, 401, 565, 565, 565, 565, 1130, 1130, 1130, 1130, 1643, 1643, 1643, 1643, 1703, 1703, 1703, 1703, 3371, 3371, 3371, 3371, 3485, 3485, 3485, 3485, 3504, 3504, 3504, 3504]}}, "density_of_states": {"bin_width_cm-1": 200, "percent_of_modes": [20, 17, 9, 4, 0, 8, 0, 0, 17, 0, 0, 0, 0, 0, 0, 0, 8, 17]}, "mean_frequency_cm-1": 1382, "mean_frequency_by_element_cm-1": {"N": 463, "H": 1688}, "debye_temperature_of_the_mean_frequency_K": 2651, "widest_gap_cm-1": 1643, "branch_groups": [{"branches": 12, "range_cm-1": [0, 221], "kinetic_energy_percent": {"N": 81, "H": 19}}, {"branches": 8, "range_cm-1": [285, 459], "kinetic_energy_percent": {"H": 95}}, {"branches": 4, "range_cm-1": [504, 672], "kinetic_energy_percent": {"H": 94}}, {"branches": 4, "range_cm-1": [1089, 1142], "kinetic_energy_percent": {"H": 87, "N": 13}}, {"branches": 8, "range_cm-1": [1638, 1715], "kinetic_energy_percent": {"H": 95}}, {"branches": 4, "range_cm-1": [3358, 3384], "kinetic_energy_percent": {"H": 98}}, {"branches": 8, "range_cm-1": [3484, 3520], "kinetic_energy_percent": {"H": 92}}], "zero_point_energy_meV_per_atom": 257.0, "vibrational_free_energy_meV_per_atom": {"50 K": 257, "100 K": 256, "200 K": 250, "298 K": 240, "600 K": 188, "1000 K": 85}, "vibrational_entropy_J_per_K_mol_atoms": {"50 K": 0.9, "100 K": 3.3, "200 K": 8.0, "298 K": 11.8, "600 K": 20.5, "1000 K": 28.7}, "isochoric_heat_capacity_J_per_K_mol_atoms": {"50 K": 2.0, "100 K": 5.0, "200 K": 8.7, "298 K": 10.6, "600 K": 14.4, "1000 K": 17.6}, "isochoric_specific_heat_at_298_K_J_per_g_K": 2.5, "mean_on_site_force_constant_N_per_m": {"N": 767, "H": 267}, "rms_displacement_along_one_axis_at_298_K_Å": {"N": 0.186, "H": 0.245}, "rms_displacement_along_one_axis_at_0_K_Å": {"N": 0.089, "H": 0.163}}, "measured": ["Measured: Debye temperature 241 K (solid, solid 15NH3, whole-molecule vibrations, nuclear resonance photon scattering).", "Measured: Debye temperature 210 K (solid, calorimetric, from low-temperature heat capacity)."], "structure": {"cell": {"a": 4.889}, "sites": [["N", "4a", 0.0337, 0.0337, 0.0337], ["H", "12b", 0.0218, 0.3593, 0.3665]], "relaxed_in": "r²SCAN+rVV10", "starting_structure": "a calculated one from the Materials Project"}, "ground_state": {"method": "r²SCAN+rVV10", "program": "dft", "energy_above_hull_meV_per_atom": 0, "magnetic_order": "none"}, "notes_on_the_results": {"notes": ["The zone's boundary is listed only where a wave doubles the cell. The softest mode there has 80% of its kinetic energy on N and 20% on H. H moves furthest."]}, "run_times": {"this_property": ["r²SCAN+rVV10 single point (16 atoms, 128 k-points): 9 s on 4 vCPUs (Intel Xeon).", "r²SCAN+rVV10 single point, 84 runs: from 3 s (16 atoms, 128 k-points) to 23 s (64 atoms, 32 k-points) on 16 vCPUs, summing to 13 min.", "r²SCAN DFPT permittivity and Born charges with their ground state (16 atoms, 5×5×5 k-mesh, further k-points of its own for the field's response): 6 s on 16 vCPUs (AMD EPYC).", "phonopy, phonon spectrum and thermal properties from given force constants (16 atoms): 3 s on 4 vCPUs (AMD EPYC).", "phonopy, phonon density of states from given force constants (16 atoms): 3 s on 4 vCPUs (AMD EPYC).", "phonopy, phonon dispersion from given force constants (16 atoms): 2 s on 4 vCPUs (AMD EPYC).", "Together these used 3.6 vCPU-hours."]}}